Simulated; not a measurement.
{"subject": "A step of wet etching: the Si–Si bond of SiH₂(SiH₃)–SiH₃, attacked in water by HO₂⁻, as an oxidant, with 4 further water molecules", "context": "The cluster is a free molecule that stands for one site of silicon, with no lattice to hold it. The etchant is met in the SC-1 clean. Clusters and etchants are crossed systematically, so this needn't be a workable etch, and one step's rate isn't a film's etch rate.", "cluster_smiles": "[SiH3][SiH2:1][SiH3:2]", "etchant_smiles": "[O-:3][OH:4]", "numbered_atoms": "1 is the centre, 2 leaves it, and 3 or an atom like it attacks, and parts from 4. Protons on N, O, S and halogens are free to move, so the names are of the starting forms.", "total_charge": -1, "method": {"search": "A learned potential (OrbMol-v2), with a correction for the solvent that we fitted to DFT, searched at random for the complexes, intermediates and saddles, with protons passing directly or by way of the other molecules. It kept only paths on which the named etchant breaks the named bond, though a water may bind the centre too, and which leave the cluster's other bonds whole. So an attack by another of the molecules, on another bond or on a capping group may be faster. Most of that search ran on a quicker network that we taught to copy the potential, which then refined the lowest. All structures are closed shells, so no path by way of radicals, or of the solid's own electrons and holes, was searched.", "structures_and_vibrations": "B3LYP-D4 in PySCF, in a C-PCM continuum of water with SMD's radii (but at least 2 Å for metals), then converged the lowest candidates, followed each saddle downhill to both its ends by relaxations in short steps, and gave the vibrations, by differences of its forces. Its basis is def2-SVP on H to F, and def2-TZVP on heavier atoms without the main groups' f functions, with diffuse functions on N, chalcogens and halogens. Every structure, vibration and energy here is from DFT or beyond. ", "energies": "Final energies are single points by PySCF, in the def2-TZVPD basis with density fitting, in SMD's continuum of water at 25 °C, with SMD18's radii for Br and I and at least 2 Å for each metal. Elements past Kr have def2's scalar-relativistic core potentials, and there is no other relativity, no spin–orbit coupling and no counterpoise correction. The second continuum is C-PCM, with 1.2 times the van der Waals radii (1.32 Å for H, and at least 2.4 Å for metals) and no surface tensions. The values in a vacuum are on the same structures. There most ions with two or more negative charges don't bind their last electrons, which only the basis holds in. CCSD(T) is a composite estimate of its basis limit in a vacuum, with ωB97M-V's solvation energy added: Hartree–Fock in quadruple zeta, MP2's correlation extrapolated from triple and quadruple zeta (both by PySCF), and Psi4's DLPNO-CCSD(T) less its local MP2 in triple zeta, with its normal cut-offs, but for a tight one on pairs and looser ones on triples. The bases are jun-cc-pV(n+d)Z for H, B to F and Al to Cl, cc-pwCVnZ for the d block, and aug-cc-pwCVnZ less its highest diffuse shell for the heavier p block, with core potentials from Cu on. The d block's outer cores and the heavier p block's d shells are correlated, and other cores are frozen. On 14 small reactions of ours, the local approximation was 0.014 eV (0.6% of their mean size) from canonical CCSD(T) on average, and at most 0.04 eV (3%), and bound every complex a little too weakly.", "charges_and_bond_orders": "Charges, Wiberg's bond orders (both in intrinsic atomic orbitals) and frontier levels are ωB97M-V's in SMD. Atoms are numbered by their lines in that point's own structure, and angles are in degrees.", "free_energies": "A free energy adds to each method's energy the zero-point and thermal terms of a rigid rotor and harmonic oscillator, with Grimme's free-rotor entropy for soft modes, at 1 mol/L. Each state is the lowest arrangement that was found for it, with no symmetry number or entropy of conformers, so values are for one bond. Changes of conformer and of hydrogen bonds, the moves of protons away from an intermediate's centre or within the reactants' and products' complexes, and a metal's uptake of water are all taken to be fast.", "barriers_and_rates": "The barrier is the largest rise in free energy along the path, from the separate reactants, their complex, or any intermediate that is reached before that rise's top. B3LYP-D4, with estimated thermal terms, judges which minima off the path are so reached. But where such a minimum seemed deep enough to raise the barrier, and its way in lay within about 30 kJ/mol of that top, ωB97M-V at 25 °C settles it for all methods. Every method's barrier is along the path that is lowest by ωB97M-V, which needn't be its own lowest. Rates are Eyring's, with no tunnelling or recrossing. The continuum is that of pure water at 25 °C at every temperature, which is a rough stand-in for a hot or concentrated bath, and its own entropy is counted in the energy. Bringing molecules together costs a gas's entropy here, so a barrier from the separate reactants probably grows too fast with temperature, by roughly 15 kJ/mol in 100 K, and these rates give no reliable activation energy."}, "known_errors": "These calculations missed their check against measurements, in every method. On 31 measured rates of molecules in water, ωB97M-V's barriers are 13 kJ/mol (17%) off on average, which is over a hundredfold in rate. It orders 49 of 53 clearly different pairs of molecules' rates rightly, but its differences are about as far off as the measured ones are large. Against 19 etch rates of Si, Ge and their compounds, each taken as one site's barrier, it's 27 kJ/mol (30%) off, and orders only 16 of 21 clear pairs rightly, so it doesn't predict selectivities. Its 22 activation energies are 30 kJ/mol (51%) too low on average. No molecule tested an oxidation, fluoride's attack on Si, or any bond of Si or Ge but Si–O, and nothing tested HfO₂, ZrO₂, a low-k film or any III–V compound but AlN. For Si–Si and Si–H bonds, ωB97M-V's barriers are 4 kJ/mol (5%) off on average against five etch rates of silicon, in baths with no oxidant. In our oxidations by peroxides, ωB97M-V is on average 14 kJ/mol (about 12% of the barrier) above CCSD(T) at 100 highest saddles whose O–O is over 1.7 Å, by up to 49, but on average level with it at 292 shorter ones. So a barrier with a long O–O is probably too high, and its choice between two mechanisms with unlike O–O lengths is unreliable. The products' complex is the lowest oxidised form that was found, which may lie further steps beyond the last saddle. In our own tests, three new searches in place of the one, with an earlier and less thorough way of following them up, moved 102 barriers by 4 kJ/mol (6%) on average, 13 of them by over 10, and by at most 26. Converging and vibrating the structures again in a triple-zeta basis on every atom moved 21 smaller cases' barriers by 1.2 kJ/mol (1.4%) on average, and by at most 4. The forces leave out the grid's response. Adding it, on a finer grid, moved 34 structures' free energies by 0.3 kJ/mol on average (0.4% of a typical barrier), and by at most 3.", "separate_reactants": {"about": "The zero of every level is the cluster alone at 1 mol/L, and the etchant together with its waters at 1 mol/L, each in the continuum. The etchant's waters are arranged as in a further search, for forms with fewer hydrogen bonds, whose softer vibrations lower the free energy. ", "cluster": {"centre": "Si2", "centre's_charge": 0.2, "centre's_neighbours": [{"atoms": "Si2–Si3", "group": "SiH₃, which leaves", "length_ang": 2.348, "bond_order": 1.01, "charge": 0.4}, {"atoms": "Si2–Si1", "group": "SiH₃", "length_ang": 2.347, "bond_order": 1.01, "charge": 0.4, "angle_from_the_leaving_atom": 111}, {"atoms": "Si2–H7", "group": "H", "length_ang": 1.489, "bond_order": 0.96, "charge": -0.11, "angle_from_the_leaving_atom": 110}, {"atoms": "Si2–H8", "group": "H", "length_ang": 1.489, "bond_order": 0.96, "charge": -0.11, "angle_from_the_leaving_atom": 110}], "highest_filled_eV": -9.796, "lowest_empty_eV": 1.121}, "etchant_with_its_waters": {"molecules": "HO₂⁻ + 4 H₂O", "highest_filled_eV": -9.033, "imaginary_modes_counted_as_real_per_cm": ["29i"]}}, "mechanism": "oxidation in several steps", "lowest_path_found": [{"point": "the reactants' complex", "molecules": "Si₃H₈ + HO₂⁻ + 4 H₂O", "free_energy_at_25_C_kJ_per_mol": {"ωB97M-V": 36.2, "PBE0-D3(BJ)": 35.5, "r²SCAN-D4": 34.6, "LC-ωPBE-D3(BJ)": 38.5, "CCSD(T)": 40.3, "ωB97M-V in C-PCM": 36.8}, "energy_without_thermal_terms_by_ωB97M-V_kJ_per_mol": -23.1, "centre": "Si2", "centre's_charge": 0.19, "centre's_neighbours": [{"atoms": "Si2–Si3", "group": "SiH₃, which leaves", "length_ang": 2.348, "bond_order": 1.01, "charge": 0.41}, {"atoms": "Si2–Si1", "group": "SiH₃", "length_ang": 2.348, "bond_order": 1.01, "charge": 0.4, "angle_from_the_leaving_atom": 117}, {"atoms": "Si2–H13", "group": "H", "length_ang": 1.492, "bond_order": 0.96, "charge": -0.11, "angle_from_the_leaving_atom": 107}, {"atoms": "Si2–H14", "group": "H", "length_ang": 1.491, "bond_order": 0.96, "charge": -0.12, "angle_from_the_leaving_atom": 109}], "imaginary_modes_counted_as_real_per_cm": ["7i"]}, {"point": "saddle 1", "what": "Between the two ends of its descents, Si3–O4 forms.", "unstable_mode_per_cm": "46i", "that_mode_mostly_changes": ["Si3–O4"], "free_energy_at_25_C_kJ_per_mol": {"ωB97M-V": 51.1, "PBE0-D3(BJ)": 52.4, "r²SCAN-D4": 49.2, "LC-ωPBE-D3(BJ)": 58.7, "CCSD(T)": 59.5, "ωB97M-V in C-PCM": 42.5}, "energy_without_thermal_terms_by_ωB97M-V_kJ_per_mol": -25.2, "centre": "Si2", "centre's_charge": 0.2, "centre's_neighbours": [{"atoms": "Si2–Si3", "group": "SiH₃(O), which leaves", "length_ang": 2.339, "bond_order": 0.99, "charge": 0.45}, {"atoms": "Si2–Si1", "group": "SiH₃", "length_ang": 2.349, "bond_order": 1.01, "charge": 0.39, "angle_from_the_leaving_atom": 108}, {"atoms": "Si2–H13", "group": "H", "length_ang": 1.486, "bond_order": 0.96, "charge": -0.12, "angle_from_the_leaving_atom": 114}, {"atoms": "Si2–H14", "group": "H", "length_ang": 1.495, "bond_order": 0.94, "charge": -0.13, "angle_from_the_leaving_atom": 112}], "other_changing_bonds": [{"atoms": "Si3–O4", "length_ang": 2.354, "bond_order": 0.15}]}, {"point": "intermediate 1", "what": "an intermediate with the bond whole", "molecules": "Si₃H₉O₂⁻ + 4 H₂O", "free_energy_at_25_C_kJ_per_mol": {"ωB97M-V": 36.2, "PBE0-D3(BJ)": 36.3, "r²SCAN-D4": 33.1, "LC-ωPBE-D3(BJ)": 44.0, "CCSD(T)": 44.4, "ωB97M-V in C-PCM": 28.4}, "energy_without_thermal_terms_by_ωB97M-V_kJ_per_mol": -37.0, "centre": "Si2", "centre's_charge": 0.14, "centre's_neighbours": [{"atoms": "Si2–Si3", "group": "SiH₃(O), which leaves", "length_ang": 2.366, "bond_order": 0.92, "charge": 0.53}, {"atoms": "Si2–Si1", "group": "SiH₃", "length_ang": 2.347, "bond_order": 1.01, "charge": 0.39, "angle_from_the_leaving_atom": 108}, {"atoms": "Si2–H13", "group": "H", "length_ang": 1.494, "bond_order": 0.96, "charge": -0.12, "angle_from_the_leaving_atom": 109}, {"atoms": "Si2–H14", "group": "H", "length_ang": 1.494, "bond_order": 0.94, "charge": -0.14, "angle_from_the_leaving_atom": 119}]}, {"point": "saddle 2", "what": "Between the two ends of its descents, Si2–O4 forms, Si2–Si3 breaks, O4–O5 breaks and H26 moves from O9 to O5.", "unstable_mode_per_cm": "378i", "that_mode_mostly_changes": ["O4–O5", "Si2–O4"], "free_energy_at_25_C_kJ_per_mol": {"ωB97M-V": 70.7, "PBE0-D3(BJ)": 65.7, "r²SCAN-D4": 42.9, "LC-ωPBE-D3(BJ)": 94.6, "CCSD(T)": 66.2, "ωB97M-V in C-PCM": 63.6}, "energy_without_thermal_terms_by_ωB97M-V_kJ_per_mol": 5.0, "centre": "Si2", "centre's_charge": 0.08, "centre's_neighbours": [{"atoms": "Si2–Si3", "group": "SiH₃(O), which leaves", "length_ang": 2.5, "bond_order": 0.66, "charge": 0.69}, {"atoms": "Si2–Si1", "group": "SiH₃", "length_ang": 2.347, "bond_order": 1.01, "charge": 0.36, "angle_from_the_leaving_atom": 112}, {"atoms": "Si2–O4", "group": "O(O)(Si)", "length_ang": 2.632, "bond_order": 0.14, "charge": -0.56, "hydrogen_bonds_accepted": 2, "angle_from_the_leaving_atom": 40}, {"atoms": "Si2–H13", "group": "H", "length_ang": 1.503, "bond_order": 0.94, "charge": -0.14, "angle_from_the_leaving_atom": 104}, {"atoms": "Si2–H14", "group": "H", "length_ang": 1.497, "bond_order": 0.95, "charge": -0.14, "angle_from_the_leaving_atom": 122}], "other_changing_bonds": [{"atoms": "Si3–O4", "length_ang": 1.77, "bond_order": 0.54}, {"atoms": "O4–O5", "length_ang": 1.584, "bond_order": 0.85}]}, {"point": "the products' complex", "molecules": "Si₂H₆O + SiH₃O⁻ + 4 H₂O", "free_energy_at_25_C_kJ_per_mol": {"ωB97M-V": -473.8, "PBE0-D3(BJ)": -455.9, "r²SCAN-D4": -468.7, "LC-ωPBE-D3(BJ)": -461.8, "CCSD(T)": -477.0, "ωB97M-V in C-PCM": -483.7}, "energy_without_thermal_terms_by_ωB97M-V_kJ_per_mol": -552.9, "centre": "Si2", "centre's_charge": 0.86, "centre's_neighbours": [{"atoms": "Si2–Si3", "group": "SiH₃(O), which leaves", "length_ang": 4.55, "bond_order": 0, "charge": 1.0}, {"atoms": "Si2–Si1", "group": "SiH₃", "length_ang": 2.354, "bond_order": 0.97, "charge": 0.33}, {"atoms": "Si2–O4", "group": "OH", "length_ang": 1.652, "bond_order": 0.78, "charge": -0.93, "hydrogen_bonds_accepted": 1}, {"atoms": "Si2–H13", "group": "H", "length_ang": 1.491, "bond_order": 0.89, "charge": -0.19}, {"atoms": "Si2–H14", "group": "H", "length_ang": 1.487, "bond_order": 0.92, "charge": -0.16}]}], "barrier": {"at_25_C_kJ_per_mol": {"ωB97M-V": 70.7, "PBE0-D3(BJ)": 65.7, "r²SCAN-D4": 49.2, "LC-ωPBE-D3(BJ)": 94.6, "CCSD(T)": 66.2, "ωB97M-V in C-PCM": 63.6}, "range_over_the_methods_kJ_per_mol": 45.4, "that_range_as_percent_of_ωB97M-V's_barrier": 64, "by_ωB97M-V_it_runs": "from the separate reactants to saddle 2", "its_parts_by_ωB97M-V_kJ_per_mol": {"energy_in_a_vacuum": -31.8, "the_continuum": 36.8, "zero_point_energy": 8.5, "thermal_enthalpy": -2.6, "minus_T_times_entropy": 59.8}, "the_same_rise_by_the_structures'_B3LYP-D4_kJ_per_mol": 81.6}, "rates": [{"celsius": 25, "barrier_by_ωB97M-V_kJ_per_mol": 70.7, "log10_of_the_rate_per_second_with_1_mol_per_L_of_etchant": {"ωB97M-V": 0.4, "PBE0-D3(BJ)": 1.3, "r²SCAN-D4": 4.2, "LC-ωPBE-D3(BJ)": -3.8, "CCSD(T)": 1.2, "ωB97M-V in C-PCM": 1.7}, "log10_of_the_dilute_rate_constant_from_the_separate_reactants_by_ωB97M-V_L_per_mol_s": 0.4}, {"celsius": 80, "barrier_by_ωB97M-V_kJ_per_mol": 81.5, "log10_of_the_rate_per_second_with_1_mol_per_L_of_etchant": {"ωB97M-V": 0.8, "PBE0-D3(BJ)": 1.6, "r²SCAN-D4": 3.8, "LC-ωPBE-D3(BJ)": -2.7, "CCSD(T)": 1.5, "ωB97M-V in C-PCM": 1.9}}], "another_path": {"mechanism": "oxidation in several steps", "points": ["the reactants' complex", {"point": "saddle 3", "what": "Between the two ends of its descents, Si2–O5 forms.", "unstable_mode_per_cm": "83i", "that_mode_mostly_changes": ["Si2–O5"], "free_energy_at_25_C_kJ_per_mol": {"ωB97M-V": 48.1, "PBE0-D3(BJ)": 48.9, "r²SCAN-D4": 47.6, "LC-ωPBE-D3(BJ)": 53.8, "CCSD(T)": 56.8, "ωB97M-V in C-PCM": 39.6}, "energy_without_thermal_terms_by_ωB97M-V_kJ_per_mol": -21.7, "centre": "Si2", "centre's_charge": 0.28, "centre's_neighbours": [{"atoms": "Si2–Si3", "group": "SiH₃, which leaves", "length_ang": 2.345, "bond_order": 0.98, "charge": 0.37}, {"atoms": "Si2–Si1", "group": "SiH₃", "length_ang": 2.342, "bond_order": 1.0, "charge": 0.39, "angle_from_the_leaving_atom": 117}, {"atoms": "Si2–O5", "group": "O(O)", "length_ang": 2.296, "bond_order": 0.17, "charge": -0.53, "hydrogen_bonds_accepted": 2, "angle_from_the_leaving_atom": 82}, {"atoms": "Si2–H13", "group": "H", "length_ang": 1.492, "bond_order": 0.93, "charge": -0.14, "angle_from_the_leaving_atom": 120}, {"atoms": "Si2–H14", "group": "H", "length_ang": 1.53, "bond_order": 0.84, "charge": -0.22, "angle_from_the_leaving_atom": 98}]}, {"point": "intermediate 2", "what": "an adduct", "molecules": "Si₃H₉O₂⁻ + 4 H₂O", "free_energy_at_25_C_kJ_per_mol": {"ωB97M-V": 41.8, "PBE0-D3(BJ)": 44.1, "r²SCAN-D4": 37.8, "LC-ωPBE-D3(BJ)": 52.8, "CCSD(T)": 51.8, "ωB97M-V in C-PCM": 31.2}, "energy_without_thermal_terms_by_ωB97M-V_kJ_per_mol": -35.3, "centre": "Si2", "centre's_charge": 0.38, "centre's_neighbours": [{"atoms": "Si2–Si3", "group": "SiH₃, which leaves", "length_ang": 2.346, "bond_order": 0.97, "charge": 0.34}, {"atoms": "Si2–Si1", "group": "SiH₃", "length_ang": 2.355, "bond_order": 0.95, "charge": 0.34, "angle_from_the_leaving_atom": 118}, {"atoms": "Si2–O4", "group": "O(O)", "length_ang": 1.949, "bond_order": 0.32, "charge": -0.54, "hydrogen_bonds_accepted": 2, "angle_from_the_leaving_atom": 94}, {"atoms": "Si2–H13", "group": "H", "length_ang": 1.495, "bond_order": 0.91, "charge": -0.16, "angle_from_the_leaving_atom": 119}, {"atoms": "Si2–H14", "group": "H", "length_ang": 1.576, "bond_order": 0.75, "charge": -0.28, "angle_from_the_leaving_atom": 89}]}, {"point": "saddle 4", "what": "Between the two ends of its descents, Si3–O4 forms, Si2–Si3 breaks and O4–O5 breaks.", "unstable_mode_per_cm": "549i", "that_mode_mostly_changes": ["O4–O5", "Si3–O4"], "free_energy_at_25_C_kJ_per_mol": {"ωB97M-V": 81.9, "PBE0-D3(BJ)": 72.2, "r²SCAN-D4": 40.3, "LC-ωPBE-D3(BJ)": 111.8, "CCSD(T)": 73.7, "ωB97M-V in C-PCM": 72.0}, "energy_without_thermal_terms_by_ωB97M-V_kJ_per_mol": 12.3, "centre": "Si2", "centre's_charge": 0.51, "centre's_neighbours": [{"atoms": "Si2–Si3", "group": "SiH₃, which leaves", "length_ang": 2.469, "bond_order": 0.69, "charge": 0.33}, {"atoms": "Si2–Si1", "group": "SiH₃", "length_ang": 2.347, "bond_order": 0.97, "charge": 0.34, "angle_from_the_leaving_atom": 113}, {"atoms": "Si2–O4", "group": "O(O)", "length_ang": 1.79, "bond_order": 0.48, "charge": -0.58, "hydrogen_bonds_accepted": 2, "angle_from_the_leaving_atom": 71}, {"atoms": "Si2–H13", "group": "H", "length_ang": 1.543, "bond_order": 0.78, "charge": -0.23, "angle_from_the_leaving_atom": 83}, {"atoms": "Si2–H14", "group": "H", "length_ang": 1.503, "bond_order": 0.88, "charge": -0.18, "angle_from_the_leaving_atom": 135}], "other_changing_bonds": [{"atoms": "Si3–O4", "length_ang": 2.537, "bond_order": 0.19}, {"atoms": "O4–O5", "length_ang": 1.673, "bond_order": 0.75}]}, "the products' complex"], "barrier_at_25_C_kJ_per_mol": {"ωB97M-V": 81.9, "PBE0-D3(BJ)": 72.2, "r²SCAN-D4": 47.6, "LC-ωPBE-D3(BJ)": 111.8, "CCSD(T)": 73.7, "ωB97M-V in C-PCM": 72.0}}, "net_reaction": {"about": "That bond's reaction with the neutral reagent, between separate molecules in the continuum with no explicit water, each at 1 mol/L but for water, which is pure. The path's own products may differ from these, as by taking up water. Against eight measured equilibria, ωB97M-V's net reactions are 28 kJ/mol (109%) too favourable for the four in which HF replaces a borate's OH, and 6 (47%) off on average for the rest.", "smiles": "OO + [SiH3][SiH2][SiH3] >> O + [SiH3]O[SiH2][SiH3]", "free_energy_at_25_C_kJ_per_mol": {"ωB97M-V": -490.0, "PBE0-D3(BJ)": -463.2, "r²SCAN-D4": -476.5, "LC-ωPBE-D3(BJ)": -479.0, "CCSD(T)": -498.5, "ωB97M-V in C-PCM": -492.0}, "energy_without_thermal_terms_by_ωB97M-V_kJ_per_mol": -505.6}, "starts_in_the_search": 7972, "series": ["Si–SiH₃, with H or SiH₃ on the centre, in which what changes is the number of SiH₃ groups on the centre", "Si(SiH₃)–SiH₃, with H or OH on the centre, in which what changes is the number of OH groups on the centre", "Si(SiH₃)–SiH₃, with H or F on the centre, in which what changes is the number of F groups on the centre", "MH₂ with two M′H₃ groups, one of which leaves, in which what changes is the elements M and M′", "SiH₂(SiH₃)–SiH₃ with each etchant"], "structures_ang": {"the separate cluster": ["Si 0.111 -1.782 0.814", "Si -0.860 0.305 0.353", "Si 0.521 1.559 -1.073", "H 0.327 -2.533 -0.451", "H 1.427 -1.596 1.481", "H -0.759 -2.597 1.703", "H -2.189 0.105 -0.289", "H -1.071 1.049 1.626", "H -0.070 2.893 -1.359", "H 0.709 0.839 -2.360", "H 1.854 1.757 -0.445"], "the reactants' complex": ["Si -0.136 -2.227 0.948", "Si 1.739 -2.070 -0.457", "Si 1.417 -0.993 -2.518", "O 0.073 1.484 0.271", "O 0.343 2.681 -0.525", "O 2.154 1.236 1.855", "O -1.649 0.116 -1.159", "O -1.701 2.260 2.040", "O -3.596 0.603 0.784", "H 0.202 -3.123 2.088", "H -0.542 -0.913 1.500", "H -1.283 -2.828 0.219", "H 2.200 -3.459 -0.746", "H 2.846 -1.388 0.273", "H 0.231 -1.535 -3.228", "H 2.613 -1.237 -3.373", "H 1.265 0.475 -2.364", "H 0.822 2.322 -1.292", "H 1.369 1.308 1.224", "H 2.727 0.562 1.462", "H -1.743 0.585 -2.000", "H -0.958 0.640 -0.638", "H -1.376 1.957 2.900", "H -0.988 1.982 1.377", "H -3.022 1.187 1.330", "H -3.008 0.376 0.027"], "saddle 1": ["Si -2.915 1.741 1.094", "Si -1.435 2.321 -0.635", "Si -1.303 0.513 -2.114", "O 0.312 -0.156 -0.538", "O 1.608 0.405 -0.888", "O 1.741 -2.489 1.952", "O 3.654 -1.017 0.416", "O 0.434 -0.019 2.100", "O 0.613 -2.762 -0.591", "H -2.867 2.701 2.232", "H -4.309 1.734 0.570", "H -2.631 0.383 1.628", "H -0.124 2.724 -0.063", "H -2.012 3.536 -1.287", "H -1.858 -0.762 -1.592", "H -0.086 0.393 -2.966", "H -2.342 0.873 -3.160", "H 1.603 0.367 -1.863", "H 1.344 -2.739 1.085", "H 1.294 -1.634 2.155", "H 2.974 -0.517 -0.088", "H 3.118 -1.579 1.015", "H 0.361 -0.011 1.096", "H 1.026 0.717 2.314", "H 0.504 -1.756 -0.627", "H 1.296 -2.966 -1.247"], "intermediate 1": ["Si 0.596 -1.530 -2.719", "Si -0.239 -2.144 -0.613", "Si 1.184 -1.195 1.022", "O -0.001 0.972 2.445", "O -0.316 -0.008 1.410", "O -1.722 1.393 -0.380", "O 0.431 2.624 -1.470", "O -2.432 -1.241 2.568", "O 1.344 2.942 1.094", "H 2.049 -1.839 -2.821", "H 0.437 -0.065 -2.939", "H -0.086 -2.224 -3.847", "H -0.153 -3.633 -0.530", "H -1.694 -1.804 -0.605", "H 2.297 -2.206 0.594", "H 2.004 0.013 0.700", "H 1.173 -1.624 2.454", "H -0.389 2.143 -1.185", "H -2.227 0.769 -0.922", "H -1.229 0.829 0.282", "H 1.036 3.819 1.368", "H 1.073 2.863 0.145", "H -1.658 -0.809 2.120", "H -2.904 -1.692 1.852", "H 0.942 1.968 -1.969", "H 0.484 1.680 1.943"], "saddle 2": ["Si -2.010 1.050 -1.821", "Si -0.303 2.223 -0.718", "Si -0.214 1.659 1.717", "O 0.590 0.327 0.873", "O 1.043 -0.917 1.744", "O 3.319 1.087 0.485", "O -0.444 -3.197 -1.539", "O 1.356 -1.040 -1.591", "O -1.101 -2.468 1.010", "H -1.769 -0.419 -1.815", "H -2.219 1.447 -3.245", "H -3.310 1.275 -1.123", "H -0.741 3.661 -0.752", "H 0.912 2.181 -1.591", "H 0.499 2.920 2.114", "H -0.063 0.895 3.040", "H -1.691 1.940 1.821", "H 0.832 -0.567 2.636", "H 2.379 0.828 0.576", "H 3.324 1.700 -0.264", "H -1.205 -3.192 1.646", "H 0.013 -4.051 -1.512", "H 0.748 -1.811 -1.633", "H 1.083 -0.563 -0.786", "H -0.709 -3.018 -0.602", "H -0.319 -1.952 1.330"], "the products' complex": ["Si -0.329 3.208 0.003", "Si 1.036 1.757 -1.250", "Si -2.660 -0.166 0.579", "O 0.290 0.316 -1.561", "O -1.140 -0.641 0.303", "O 0.750 -0.264 2.116", "O 1.677 -2.120 -1.563", "O 2.968 -1.405 0.854", "O -0.447 -3.162 -0.099", "H -0.706 2.600 1.308", "H -1.579 3.544 -0.729", "H 0.404 4.475 0.277", "H 2.320 1.556 -0.520", "H 1.367 2.381 -2.559", "H -2.865 0.298 1.985", "H -3.065 0.968 -0.306", "H -3.647 -1.265 0.346", "H -0.317 -0.068 -0.817", "H 0.825 0.693 2.243", "H 0.008 -0.379 1.449", "H -1.142 -3.589 -0.621", "H 0.956 -2.619 -1.112", "H 2.589 -1.678 -0.011", "H 2.212 -0.977 1.317", "H 1.273 -1.235 -1.699", "H -0.778 -2.228 0.067"], "saddle 3": ["Si 3.187 -0.960 -0.566", "Si 2.032 1.003 -0.022", "Si 0.216 1.597 -1.382", "O 1.048 -0.925 2.160", "O 0.461 -0.356 0.956", "O -3.555 0.874 0.060", "O -0.603 -2.418 -0.276", "O -3.091 -1.588 -1.222", "O -1.534 1.058 1.863", "H 3.816 -0.812 -1.911", "H 4.302 -1.207 0.393", "H 2.354 -2.190 -0.604", "H 2.078 1.432 1.407", "H 3.048 2.001 -0.581", "H -0.440 2.840 -0.885", "H 0.715 1.891 -2.756", "H -0.833 0.554 -1.503", "H 1.546 -0.171 2.529", "H -2.829 0.972 0.730", "H -4.372 0.839 0.580", "H 0.022 -2.679 -0.967", "H -0.164 -1.634 0.184", "H -3.255 -0.728 -0.773", "H -2.203 -1.871 -0.904", "H -1.196 1.959 1.975", "H -0.749 0.520 1.514"], "intermediate 2": ["Si -0.057 2.727 0.588", "Si -1.641 1.366 -0.501", "Si -1.237 0.783 -2.738", "O -0.667 -0.164 0.209", "O -1.361 -1.409 -0.113", "O 0.485 -3.367 0.395", "O 1.880 -0.268 -0.701", "O 0.029 -0.574 2.773", "O 2.308 -1.723 1.655", "H 1.097 2.091 1.285", "H -0.743 3.579 1.605", "H 0.516 3.668 -0.419", "H -2.867 0.842 0.176", "H -2.357 2.682 -0.991", "H -0.522 1.910 -3.410", "H -2.515 0.612 -3.493", "H -0.428 -0.443 -2.997", "H 2.338 -1.179 0.835", "H -0.659 -2.094 0.044", "H 0.896 -3.695 -0.419", "H 0.921 -0.243 -0.437", "H 1.914 -0.863 -1.464", "H 0.152 0.277 3.219", "H -0.280 -0.345 1.853", "H 1.592 -1.295 2.181", "H 1.205 -2.876 0.864"], "saddle 4": ["Si -1.245 2.860 1.155", "Si -1.882 1.152 -0.324", "Si -0.371 0.954 -2.266", "O -0.694 -0.147 -0.003", "O -0.812 -0.953 1.459", "O -0.505 -2.642 -1.347", "O 1.853 0.669 0.670", "O 0.933 -3.095 1.079", "O 3.274 -1.669 0.485", "H -0.429 3.892 0.452", "H -2.432 3.568 1.718", "H -0.434 2.386 2.312", "H -2.713 2.029 -1.283", "H -3.044 0.364 0.210", "H 0.991 0.354 -2.273", "H -0.214 2.375 -2.702", "H -1.149 0.259 -3.334", "H -1.705 -1.322 1.348", "H -0.671 -1.743 -0.992", "H 0.043 -3.034 -0.636", "H 1.788 0.924 1.603", "H 0.939 0.386 0.423", "H 1.793 -2.666 0.871", "H 0.333 -2.340 1.291", "H 3.537 -1.771 -0.442", "H 2.816 -0.792 0.525"]}, "run_times": ["search by a learned potential (OrbMol-v2) plus a model of solvation (26 atoms): 962 s on 32 vCPUs (AMD EPYC).", "convergence of saddles, with the descents to their ends, by B3LYP-D4 in C-PCM water, in PySCF, 5 runs (26 atoms): 337 to 995 s each on 8 vCPUs (AMD EPYC).", "relaxation of the lowest candidates by B3LYP-D4 in C-PCM water, in PySCF, 4 runs (26 atoms): 316 to 528 s each on 8 vCPUs (AMD EPYC, Intel Xeon).", "vibrations by B3LYP-D4 in C-PCM water, in PySCF, 9 runs (26 atoms): 566 to 889 s each on 16 vCPUs (AMD EPYC, Intel Xeon).", "def2-TZVPD single points in PySCF, in four functionals in SMD water, and in ωB97M-V also in C-PCM and a vacuum, 14 runs (3 to 26 atoms): 18 to 1,025 s each on 4 vCPUs (AMD EPYC, Intel Xeon).", "search by a learned potential (OrbMol-v2) plus a model of solvation, 3 runs (11 to 15 atoms): 46 to 593 s each on 16 vCPUs (AMD EPYC).", "relaxation of the lowest candidates by B3LYP-D4 in C-PCM water, in PySCF, 5 runs (3 to 15 atoms): 17 to 150 s each on 4 vCPUs (AMD EPYC).", "vibrations by B3LYP-D4 in C-PCM water, in PySCF, 5 runs (3 to 15 atoms): 7 to 266 s each on 4 vCPUs (AMD EPYC).", "search by a learned potential (OrbMol-v2) plus a model of solvation, 2 runs (3 to 4 atoms): 10 to 60 s each on 4 vCPUs (AMD EPYC)."]}